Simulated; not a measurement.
{"formula": "Sc4CuAu3", "space_group": "R-3m", "property": "Mössbauer parameters", "of": {"nucleus": "197Au"}, "method": {"name": "r²SCAN", "program": "dft", "known_error": "Those of linear gold(I) were 11 to 38% too small, and those of square-planar gold(III) up to 1.9 mm/s off, most of all where the measured one is near zero."}, "notes": ["Spin–orbit coupling is left out, which can move the gradients at and beside Au. In our tests it moved some heavy elements' by next to nothing, and Bi's in Bi₂Se₃ by over half.", "The line was fitted to shifts from −1.47 to +2.45 mm/s, so one outside that range may be further off."], "caution": "Some of these results are doubtful; see the notes after them.", "structure": {"cell": {"a": 4.734, "c": 23.322}, "sites": [["Sc", "6c", 0, 0, 0.1237], ["Sc", "6c", 0, 0, 0.3743], ["Cu", "3a", 0, 0, 0], ["Au", "3b", 0, 0, 0.5], ["Au", "6c", 0, 0, 0.2543]], "relaxed_in": "r²SCAN", "starting_structure": "a calculated one from the Alexandria database"}, "values": {"sites": {"Au1": {"isomer_shift_mm_per_s": null, "quadrupole_splitting_mm_per_s": 0.14, "Vzz_1e21_V_per_m2": 1.33, "asymmetry": 0, "Vzz_axis": "along c (towards a neighbouring Sc)"}, "Au2": {"isomer_shift_mm_per_s": null, "quadrupole_splitting_mm_per_s": 0.25, "Vzz_1e21_V_per_m2": 2.36, "asymmetry": 0, "Vzz_axis": "along c (towards a neighbouring Sc)"}}}, "ground_state": {"method": "r²SCAN", "program": "dft", "energy_above_hull_meV_per_atom": 6, "magnetic_order": "none"}, "notes_on_the_results": {"notes": ["The parameters are for atoms at rest. Velocities are for the γ ray of 77.3 keV. The splitting has the sign of eQVzz, for the ground level's tabulated quadrupole moment Q of +547 mb (Stone, IAEA, INDC(NDS)-0833, 2021). A site's number counts its element's sites in the structure's order.", "At Au1 the isomer shift comes out as +6.10 mm/s.", "At Au1, a coarser mesh of k-points changes the quadrupole splitting by 0.01 mm/s.", "At Au2 the isomer shift comes out as +5.96 mm/s.", "By Löwdin's projections in the DFT code, Au1's d orbitals hold 9.60 electrons, and dxy + dx²−y² − (dxz + dyz)/2 − dz² is −0.01, with z along the axis of Vzz; Au2's d orbitals hold 9.58 electrons, and dxy + dx²−y² − (dxz + dyz)/2 − dz² is 0.00, with z along the axis of Vzz. These counts move charge from anions to cations, so they compare only between sites with like neighbours, and to about 0.03 electron. A positive imbalance makes Vzz more positive, but uneven p orbitals, which aren't counted, often outweigh it.", "The isomer shift is against a source in Pt, from the density at the nucleus by a straight line that is fitted to the measured shifts of 12 sites. It misses those by nearly a fifth of their range, so the shift isn't given as a value."]}, "run_times": {"this_property": ["r²SCAN single point with electric field gradients (8 atoms, 2,916 k-points): 68 s on 4 vCPUs (Intel Xeon).", "r²SCAN single point with electric field gradients on a coarser k-mesh as a check (8 atoms, 1,372 k-points): 60 s on 4 vCPUs (Intel Xeon).", "r²SCAN single point (8 atoms, 784 k-points): 33 s on 4 vCPUs (AMD EPYC).", "Together these used 11 vCPU-minutes."]}}